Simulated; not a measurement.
{"title": "SiH₃(g) + H* → SiH₄(g), at a surface Sn atom next to Ge on H-covered Ge(001)-2×1", "sort": "abstraction by a radical", "process": "epitaxy on Ge from the vapour, or its doping, pretreatment or contamination", "equation": "SiH₃(g) + H* → SiH₄(g)", "surface": "H-covered Ge(001)-2×1: rows of dimers, eight to a cell. Each dangling bond bears H. The site is the two atoms of one dimer (Sn and Ge), which each bear H. The step takes place at the first of those two atoms. In the equation, * marks a group on the surface.", "molecules": ["the silyl radical"], "series": [{"series": "abstraction by a radical, as the reaction changes (crystal: Ge; face: (001)-2×1; cover of the other sites: H; at a surface Sn atom next to Ge)", "what_changes": "the reaction", "here": "SiH₃(g) + H* → SiH₄(g)"}, {"series": "abstraction by a radical, as the site's atoms change (reaction: SiH₃(g) + H* → SiH₄(g); crystal: Ge; face: (001)-2×1; cover of the other sites: H)", "what_changes": "the site's atoms", "here": "at a surface Sn atom next to Ge"}], "method": {"slab": "The slab has 7 atomic layers, and was built at the bulk's r²SCAN+rVV10 lattice constants. Its lowest two layers are held, as is the underside's ending of H. The top's reconstruction and cover were chosen, and weren't tested against others. For this record DFT relaxed all but the 64 held atoms of the slab's 160 (SnGe₁₁₁H₄₈), in a periodic cell of 16.00 by 16.00 Å at 90° (2.56 nm²) that is 27.5 Å high.", "dft": "Plane-wave PAW DFT in our DFT code, with a cutoff of 510 eV (around which the plane waves fade out), the single k-point (0.25, 0.25), Gaussian smearing of 0.02 eV and a dipole correction. Each gas is one molecule in a box, at the same cutoff. Structures were converged on r²SCAN+rVV10's own forces, to 0.03 eV/Å unless a doubt says otherwise, by our optimiser, in which a learned potential only chooses the next point. Each energy is then a single point with a search for lower electronic states, magnetic ones included. The values in HSE06-D3(BJ), rev-vdW-DF2 and RPBE are such single points on r²SCAN+rVV10's structures, and not those methods' own minima or saddles. RPBE has no dispersion term, so can put a state that dispersion binds, as it does a large adsorbed molecule, far too high.", "search": "Paths were searched with the potential PET-MAD (PET-MAD-S 1.6, learned from r²SCAN without spin), with D3(BJ) added. From 1 choice of reacting atoms it relaxed 80 poses with the bonds half made, tried to climb from 16 of them to saddles, and drove the bonds from 10 other starts, and found 10 paths, repeats included. One of the lowest paths was then tried in DFT. A lower path, or another reaction altogether, may exist. Any barrier between the gas and the path's start wasn't searched for in DFT.", "clusters": "A value “on a cluster” is the slab's in HSE06-D3(BJ), plus the named method's less HSE06-D3(BJ)'s on H13Ge3SiSn, which is cut from each structure around the reacting atoms, with H on its 8 cut bonds. A gas is its own cluster. Those runs are our DFT code's, all-electron and scalar-relativistic, with the functionals in x2c-TZVPPall with added diffuse functions, and with no counterpoise correction. CCSD(T) is on restricted Hartree–Fock orbitals, with a frozen core and frozen natural orbitals, in x2c-TZVPPall, and MP2 adds the step to x2c-QZVPPall with diffuse functions, without extrapolating. Whatever the cluster leaves out, such as most of a molecule's binding by dispersion, stays the hybrid's. As a test of the cut, the change from r²SCAN+rVV10 to HSE06-D3(BJ) in the reaction energy differs by 0.01 eV between cluster and slab, or 1% of that value.", "zero_point_terms": "They are harmonic, from the vibrations of 10 atoms at and around the reacting bonds, with all the others held. Each is for r²SCAN+rVV10's own states, and needn't suit a method whose value is between others.", "warnings": "The optimiser's points go through the program's interface for dynamics, which can warn of a trajectory's energy whenever the search jumps to an unrelated structure. A real change of electronic state at a given structure shows against its single point, and is then listed as a doubt."}, "known_errors": ["This sort of step missed our check against measurements. Against 3 measured activation energies for an H atom to take hydrogen from silicon or diamond, with zero-point terms added and the lowest of our mechanisms for each, r²SCAN+rVV10 was off by 0.15 eV on average (131% of their mean size), and too low in each. Most of that error is diamond's, as silicon has almost no barrier.", "In 94 random steps of this kind, a second search with two to four times the tries found a path more than 0.1 eV lower, or one with no barrier, in 6, where barriers averaged 1.0 eV. Six slower ones hadn't ended, and neither search can find a mechanism that wasn't among its routes.", "On our structures, mostly of non-metals, VASP's single points repeated 133 of r²SCAN+rVV10's barriers to 0.008 eV on average (1% of their mean size), and 159 reaction energies to 0.012 eV (1%). A finer k-mesh moved such values by under 0.01 eV on average (under 1%), and by 0.17 eV at most.", "Energies are electronic ones, extrapolated to no smearing, with no zero-point, thermal or entropy terms and no spin–orbit coupling. They hold for this slab and coverage, and the slab's size wasn't varied for this case."], "reacting_bonds": {"site_and_mechanism": "the radical bonds to the H atom", "bonds_to_form": ["Si161–H159"], "bonds_to_break": ["Sn11–H159"]}, "outcome": "No barrier was found along this path. DFT followed it downhill to the reacted state. It starts 0.08 eV below the reactants apart, with the gas's nearest atom 3.0 Å from one of the surface's. The path's largest rise is from the path's end to the products apart.", "values": [{"quantity": "barrier from the path's start to its end", "definition": "No saddle was found, in r²SCAN+rVV10. The other methods didn't test that.", "eV": {"r²SCAN+rVV10": 0.0}}, {"quantity": "largest rise", "definition": "Each method's own largest rise from one state to a later one, between the reactants and the products, among the states that it calculated. In r²SCAN+rVV10 it's from the path's end to the products apart.", "eV": {"r²SCAN+rVV10": 0.22, "CCSD(T) on a cluster": 0.28, "HSE06-D3(BJ)": 0.33, "rev-vdW-DF2": 0.2, "RPBE": 0.0, "ωB97M-V on a cluster": 0.29}, "agreement": "The slab's 3 methods with dispersion span 0.13 eV, or 59% of r²SCAN+rVV10's value.", "zero_point_term_to_add_eV": {"r²SCAN+rVV10": -0.03}}, {"quantity": "reaction energy", "definition": "The energy of the products apart less that of the reactants apart. It's negative where the step releases energy. The surface after was relaxed from this path's end, and may not be in its lowest form.", "eV": {"r²SCAN+rVV10": -1.16, "CCSD(T) on a cluster": -1.21, "HSE06-D3(BJ)": -1.17, "rev-vdW-DF2": -1.28, "RPBE": -1.26, "ωB97M-V on a cluster": -1.26}, "agreement": "The slab's 3 methods with dispersion agree on the sign, and span 0.12 eV, or 10% of r²SCAN+rVV10's value. RPBE, without dispersion, has the same sign as r²SCAN+rVV10.", "zero_point_term_to_add_eV": {"r²SCAN+rVV10": 0.1}}, {"quantity": "reaction energy before anything leaves", "definition": "The energy of the path's end less that of the reactants apart.", "eV": {"r²SCAN+rVV10": -1.37, "CCSD(T) on a cluster": -1.49, "HSE06-D3(BJ)": -1.5, "rev-vdW-DF2": -1.48, "RPBE": -1.09, "ωB97M-V on a cluster": -1.55}, "agreement": "The slab's 3 methods with dispersion agree on the sign, and span 0.13 eV, or 9% of r²SCAN+rVV10's value. RPBE, without dispersion, has the same sign as r²SCAN+rVV10.", "zero_point_term_to_add_eV": {"r²SCAN+rVV10": 0.13}}, {"quantity": "desorption energy of what leaves", "definition": "The energy of the products apart less that of the path's end. It includes the surface's relaxation afterwards, and no barrier to it was searched for.", "eV": {"r²SCAN+rVV10": 0.22, "CCSD(T) on a cluster": 0.28, "HSE06-D3(BJ)": 0.33, "rev-vdW-DF2": 0.2, "RPBE": -0.17, "ωB97M-V on a cluster": 0.29}, "agreement": "The slab's 3 methods with dispersion agree on the sign, and span 0.13 eV, or 59% of r²SCAN+rVV10's value. RPBE, without dispersion, has the opposite sign to r²SCAN+rVV10.", "zero_point_term_to_add_eV": {"r²SCAN+rVV10": -0.03}}], "states": {"about": "All of these are r²SCAN+rVV10's, unless a key names another method. An atom's number is its place in the cell, and a bonded neighbour is any atom within about 1.3 times the sum of the covalent radii, which at a saddle can be a mere contact. Energies count from the surface before the step, with any arriving gas far away. Stiff vibrations are the harmonic ones above 1300 cm⁻¹, of the atoms around the reacting bonds alone. Bader's charges are left out where their basins were doubtful, and on a slab with covalent bonds between like atoms, where their signs can mislead. Löwdin's are on another scale, and are too positive by the electrons that their orbitals miss, as their mean shows. Atoms' moments are Hirshfeld's. A slab's gap and edges are those of the whole thin slab at its k-points, surface states and underside included, so they aren't the material's own. Those points omit Γ, so they can overstate even the slab's gap, and serve only to compare states. Where a molecule has no bound empty level, its LUMO is a state of its box. The dipole is the whole cell's, and is positive where its positive end is on top.", "in_order": [{"state": "the surface before the step", "is": "a minimum", "lengths_Å": {"Sn11–H159": 1.72}, "stiff_vibrations_per_cm": [1851, 2051], "bonded_neighbours_Å": {"Sn11": "H159 1.72, Ge23 2.61, Ge27 2.61, Ge12 2.67", "H159": "Sn11 1.72"}, "loewdin_charges_e": {"Sn11": 0.34, "H159": -0.07, "mean of all atoms": 0.03}, "gap_eV": {"r²SCAN+rVV10": 1.78, "HSE06-D3(BJ)": 2.17}, "band_edges_from_the_vacuum_eV": {"r²SCAN+rVV10": {"highest_filled": -5.12, "lowest_empty": -3.34}, "HSE06-D3(BJ)": {"highest_filled": -5.29, "lowest_empty": -3.12}}, "dipole_e_Å": 0.19}, {"state": "the arriving gas", "is": "a molecule of SiH₃", "stiff_vibrations_per_cm": [2203, 2240, 2241], "bonded_neighbours_Å": {"Si161": "H164 1.48, H162 1.48, H163 1.48"}, "loewdin_charges_e": {"Si161": 0.39, "mean of all atoms": 0.05}, "moments_muB": {"molecule": 1.0, "Si161": 0.86}, "homo_lumo_gap_eV": {"r²SCAN+rVV10": 2.72, "HSE06-D3(BJ)": 3.07}}, {"state": "the path's start", "is": "no minimum, but the point from which DFT's free relaxation began, as the potential's search placed it", "energy_eV": -0.08, "lengths_Å": {"Si161–H159": 3.04, "Sn11–H159": 1.73}}, {"state": "the path's end", "is": "a minimum", "energy_eV": -1.37, "lengths_Å": {"Si161–H159": 1.48, "Sn11–H159": 3.53}, "stiff_vibrations_per_cm": [2049, 2218, 2226, 2231, 2231], "bonded_neighbours_Å": {"Sn11": "Ge27 2.64, Ge23 2.64, Ge12 2.70", "H159": "Si161 1.48", "Si161": "H162 1.48, H164 1.48, H163 1.48, H159 1.48"}, "loewdin_charges_e": {"Sn11": 0.21, "H159": -0.1, "Si161": 0.52, "mean of all atoms": 0.03}, "moments_muB": {"cell": 1.0, "Sn11": 0.49}, "gap_eV": {"r²SCAN+rVV10": 0.75, "HSE06-D3(BJ)": 1.05}, "dipole_e_Å": 0.22}, {"state": "the surface after the step", "is": "a minimum", "stiff_vibrations_per_cm": [2049], "bonded_neighbours_Å": {"Sn11": "Ge23 2.64, Ge27 2.64, Ge12 2.70"}, "loewdin_charges_e": {"Sn11": 0.21, "mean of all atoms": 0.03}, "moments_muB": {"cell": 1.0, "Sn11": 0.53}, "gap_eV": {"r²SCAN+rVV10": 0.76, "HSE06-D3(BJ)": 1.06}, "band_edges_from_the_vacuum_eV": {"r²SCAN+rVV10": {"highest_filled": -5.01, "lowest_empty": -4.25}, "HSE06-D3(BJ)": {"highest_filled": -5.16, "lowest_empty": -4.1}}, "dipole_e_Å": 0.2}, {"state": "the leaving gas", "is": "a molecule of SiH₄", "lengths_Å": {"Si161–H159": 1.48}, "stiff_vibrations_per_cm": [2239, 2243, 2243, 2244], "bonded_neighbours_Å": {"H159": "Si161 1.48", "Si161": "H164 1.48, H159 1.48, H163 1.48, H162 1.48"}, "loewdin_charges_e": {"H159": -0.08, "Si161": 0.56, "mean of all atoms": 0.05}, "homo_lumo_gap_eV": {"r²SCAN+rVV10": 8.81, "HSE06-D3(BJ)": 9.02}}]}, "structures": {"about": "Positions in Å of the reacting groups and the atoms that hold them, with the vacuum along +z. The slab is periodic in its plane, so two bonded atoms may be printed a cell apart. The minima and saddles are r²SCAN+rVV10's.", "the path's start": "Sn11 8.73 8.00 15.56; Ge12 11.39 8.00 15.40; Ge23 8.09 5.94 14.09; Ge27 8.09 10.07 14.08; H159 8.13 8.02 17.19; Si161 7.25 8.28 20.09; H162 6.42 7.07 19.85; H163 6.52 9.52 19.73; H164 7.73 8.32 21.49", "the path's end": "Sn11 8.74 8.00 15.62; Ge12 11.42 8.00 15.39; Ge23 8.08 5.95 14.09; Ge27 8.09 10.05 14.09; H159 5.93 9.91 16.59; Si161 6.05 9.47 18.00; H162 6.14 7.99 18.05; H163 4.86 9.93 18.76; H164 7.28 10.06 18.59"}, "run_times": ["relaxations with the learned potential PET-MAD and D3(BJ) (160 atoms): 27 s on 8 vCPUs (AMD EPYC).", "search for the step's paths with the learned potential PET-MAD and D3(BJ) (164 atoms): 1,348 s on 16 vCPUs (AMD EPYC).", "r²SCAN+rVV10 relaxation in our DFT code, with the learned potential PET-MAD choosing the steps, 2 runs (159 to 160 atoms): 201 to 562 s each on 16 vCPUs (AMD EPYC, Intel Xeon 6975P-C).", "r²SCAN+rVV10 single point in our DFT code, with a search for lower electronic states, 4 runs (159 to 164 atoms): 228 to 886 s each on 16 vCPUs (AMD EPYC, AMD EPYC 9755, Intel Xeon, Intel Xeon 6975P-C).", "r²SCAN+rVV10 relaxation of a molecule in our DFT code, with the learned potential PET-MAD choosing the steps, 2 runs (4 to 5 atoms): 18 to 36 s each on 8 vCPUs (AMD EPYC).", "r²SCAN+rVV10 single point of a molecule in our DFT code, with a search for lower electronic states, 2 runs (4 to 5 atoms): 18 to 34 s each on 8 vCPUs (AMD EPYC, AMD EPYC 9755).", "r²SCAN+rVV10 search for saddles and their ends in our DFT code, with the learned potential PET-MAD choosing the steps (164 atoms): 3,505 s on 16 vCPUs (Intel Xeon).", "rev-vdW-DF2 single point of a molecule in our DFT code, with a search for lower electronic states, 2 runs (4 to 5 atoms): 13 to 14 s each on 8 vCPUs (AMD EPYC, AMD EPYC 9755).", "RPBE single point of a molecule in our DFT code, with a search for lower electronic states, 2 runs (4 to 5 atoms): 7 to 8 s each on 8 vCPUs (AMD EPYC, AMD EPYC 9755).", "HSE06-D3(BJ) single point of a molecule in our DFT code, with a search for lower electronic states, 2 runs (4 to 5 atoms): 10 to 16 s each on 8 vCPUs (AMD EPYC, AMD EPYC 9755).", "rev-vdW-DF2 single point in our DFT code, with a search for lower electronic states (160 atoms): 245 s on 16 vCPUs (AMD EPYC).", "RPBE single point in our DFT code, with a search for lower electronic states (160 atoms): 249 s on 16 vCPUs (Intel Xeon).", "a run of our DFT code that needed more memory (160 atoms): 667 s on 16 vCPUs (Intel Xeon).", "HSE06-D3(BJ) single point in our DFT code, with a search for lower electronic states (160 atoms): 2,155 s on 32 vCPUs (Intel Xeon).", "rev-vdW-DF2 single points on 2 structures in our DFT code, with a search for lower electronic states (164 atoms): 879 s on 16 vCPUs (Intel Xeon 6975P-C).", "RPBE single points on 2 structures in our DFT code, with a search for lower electronic states (164 atoms): 660 s on 16 vCPUs (AMD EPYC).", "HSE06-D3(BJ) single points on 2 structures in our DFT code, with a search for lower electronic states (164 atoms): 2,180 s on 32 vCPUs (AMD EPYC).", "r²SCAN+rVV10 force constants by finite differences in our DFT code, 3 runs (159 to 164 atoms): 1,401 to 5,188 s each on 16 vCPUs (AMD EPYC, Intel Xeon).", "r²SCAN+rVV10 force constants by finite differences in our DFT code, 2 runs (4 to 5 atoms): 86 to 109 s each on 8 vCPUs (AMD EPYC).", "single points of a molecule or a capped cluster in HSE06-D3(BJ), ωB97M-V, r²SCAN+rVV10, in a triple-zeta basis, in our DFT code, 5 runs (4 to 18 atoms): 4 to 43 s each on 8 vCPUs (AMD EPYC, AMD EPYC 9755).", "CCSD(T) of a molecule or a capped cluster in a triple-zeta basis, with MP2 in a quadruple-zeta one, in our DFT code, 3 runs (13 to 18 atoms): 44 to 408 s each on 16 vCPUs (AMD EPYC 9755, Intel Xeon, Intel Xeon 6975P-C).", "CCSD(T) of a molecule or a capped cluster in a triple-zeta basis, with MP2 in a quadruple-zeta one, in our DFT code, 2 runs (4 to 5 atoms): 4 to 6 s each on 8 vCPUs (AMD EPYC)."]}